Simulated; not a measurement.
{"formula": "Na3SbSe4", "space_group": "I-43m", "property": "infrared spectrum", "method": {"name": "r²SCAN+rVV10, from the harmonic vibrations at Γ and the Born charges, with the response to a field in r²SCAN", "program": "dft", "known_error": "In our tests of r²SCAN on 200 measured infrared and Raman lines of 41 crystals, half of the frequencies were within 1.6% and nine in ten within 7%, soft ones worst, but no intensity was compared with a measurement."}, "notes": ["By symmetry, the optical modes are A1 + E, seen in Raman spectra alone; 4T2, seen in both Raman and infrared spectra; and 2T1, seen in neither.", "Only a few kinds of bond are examined in naming a mode's motion, so it may also stretch others.", "The lines are at their harmonic, transverse frequencies. Stability away from Γ wasn't calculated. Intensities are areas, averaged over directions and for a mole of the formula as it's written. A relative one has the largest as 100, and is null where symmetry forbids the line. Only the main shares of the kinetic energy are given.", "The values leave out spin–orbit coupling.", "The remaining notes are on the crystal's structure and ground state.", "The gap in r²SCAN+rVV10 is typically 20 to 30% too narrow, by our tests."], "values": {"infrared_active_lines": 4, "strongest_line_cm-1": 157, "its_intensity_km_per_mol": 595, "total_intensity_km_per_mol": 1242, "highest_polar_longitudinal_frequency_cm-1": 267, "lines": [{"frequency_cm-1": 63, "symmetry": "T2", "relative_intensity": 34, "raman_active": true, "kinetic_energy": "Na 83%"}, {"frequency_cm-1": 71, "symmetry": "T1", "relative_intensity": null, "raman_active": false, "kinetic_energy": "Se 92%", "motion": "turns SbSe₄ groups"}, {"frequency_cm-1": 102, "symmetry": "E", "relative_intensity": null, "raman_active": true, "kinetic_energy": "Se 100%", "motion": "bends SbSe₄ groups"}, {"frequency_cm-1": 111, "symmetry": "T2", "relative_intensity": 26, "raman_active": true, "kinetic_energy": "Se 64%, Sb 21%, Na 15%", "motion": "bends SbSe₄ groups"}, {"frequency_cm-1": 129, "symmetry": "T1", "relative_intensity": null, "raman_active": false, "kinetic_energy": "Na 92%"}, {"frequency_cm-1": 157, "symmetry": "T2", "relative_intensity": 100, "raman_active": true, "kinetic_energy": "Na 88%"}, {"frequency_cm-1": 206, "symmetry": "A1", "relative_intensity": null, "raman_active": true, "kinetic_energy": "Se 100%", "motion": "stretches Sb–Se symmetrically"}, {"frequency_cm-1": 255, "symmetry": "T2", "relative_intensity": 48, "raman_active": true, "kinetic_energy": "Se 55%, Sb 44%", "motion": "stretches Sb–Se antisymmetrically"}]}, "structure": {"cell": {"a": 7.425}, "sites": [["Na", "6b", 0, 0.5, 0.5], ["Sb", "2a", 0, 0, 0], ["Se", "8c", 0.1936, 0.1936, 0.1936]], "relaxed_in": "r²SCAN+rVV10", "starting_structure": "a measured one from the Crystallography Open Database"}, "ground_state": {"method": "r²SCAN+rVV10", "program": "dft", "energy_above_hull_meV_per_atom": 0, "magnetic_order": "none"}, "notes_on_the_results": {"notes": ["The Born charges, as means over directions and each element's atoms, are 1.27 for Na, 2.87 for Sb and −1.67 for Se. A flat surface's strongest phonon polariton, at which the permittivity is −1, lies at 182 cm⁻¹."]}, "run_times": {"this_property": ["r²SCAN+rVV10 finite-difference Γ-point phonons with their ground state (8 atoms, 5×5×5 k-mesh): 23 s on 16 vCPUs (AMD EPYC).", "r²SCAN DFPT permittivity and Born charges with their ground state (8 atoms, 5×5×5 k-mesh, further k-points of its own for the field's response): 19 s on 4 vCPUs (Intel Xeon 6975P-C).", "Together these used 7.4 vCPU-minutes."]}}